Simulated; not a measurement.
{"title": "A matched pair for the selective deposition of HfO₂: HfCl₄, with nPrCOOH as the inhibitor, on Cu(111) and on SiO₂", "precursor": "HfCl₄ [hafnium tetrachloride]", "inhibitor": "nPrCOOH [butanoic acid]", "co-reactant": "H₂O [water]", "series": ["Selective deposition: HfCl₄ [hafnium tetrachloride], after each inhibitor, on two surfaces. The first is bare Cu(111), and the second is amorphous SiO₂ with 4.1 OH per nm²"], "method": "Plane-wave PAW DFT, on periodic slabs. Learned potentials quenched any glass and proposed the poses and paths, and r²SCAN+rVV10 refined the lowest, so it gives the structures, bond lengths and charges. The other functionals' energies are single points on those structures, with hybrids only where the slab has a gap. A lower pose or path may exist, and only a few sorts of first reaction were searched. On a layer those were up to three sorts at what is left of the surface, and one attack on the inhibitor.", "known_errors": "Such calculations failed our test of whether they predict a measured selectivity. A kinetic rule, which we fixed beforehand, turned their energies into a call of growth on one surface, on the other, or with no selectivity. It was right for 22 of 50 published cases (44%), where always saying “no selectivity” is right for 25. Of the 25 selective cases it got 6 and had 3 backwards, and it called 9 of the other 25 selective. Where all the functionals agreed it was right for 19 of 38. On 24 further cases it got 11, as does that same guess. This tests the slabs, the energies and that rule together, and says nothing of any one energy's accuracy. The simpler comparisons of rates that are given here weren't tested themselves, and neither they nor the methods' agreement should be read as a forecast of whether or where a film grows. Each surface is one small, ideal patch, which is taken to stay as it is. A rate is that of the most reactive site that was found, however scarce, so a face with few such sites can seem as reactive as one with many. Steps, grain boundaries, dirt, later reactions, the precursor's decomposition in the gas and the growth of nuclei are left out, so a ratio of first steps' rates isn't a film's selectivity. This method's transition states missed our check against measurements: r²SCAN+rVV10 put 18 of 19, mostly of small molecules on silicon and metals, lower against the gas than experiments do, and was off by 0.38 eV on average (76% of their mean size, or 3.7 decades in a rate at 250 °C), and rev-vdW-DF2 by 0.30 eV (59%). A second check judged r²SCAN+rVV10's mean errors by pass marks that we fixed beforehand. Its measurements are mostly of small molecules, and its desorptions mostly of weakly bound ones, near 200 K. The 55 free-energy barriers to desorption from metals were 22% off, mostly too high, which passes, but is no better than guessing one value for all (rev-vdW-DF2 was 30% off, mostly too low, and misses). Without Au and Ag r²SCAN+rVV10's error is 32%, which would miss. The 31 on bare oxides and graphite were 18% off, which passes (rev-vdW-DF2 was 29% off, and misses). The 20 prefactors of desorption were 1.5 decades off, mostly too high, which only just passes, but is no better than guessing one value for all. The 16 free-energy barriers to a first reaction on metals were 26% off, mostly too low, which misses (rev-vdW-DF2 was 26% off, mostly too low, and misses). The 14 free-energy barriers to a layer's decomposition on metals were 51% off, mostly too high, which misses, and is no better than guessing one value for all (rev-vdW-DF2 was 50% off, and misses). The worst was four times too high, in a perfect layer that left its fragments no free site, and 3 more layers gave no value. The 10 chances that a precursor reacts at a collision were 4.2 decades off, too high in 8, which misses, and is no better than guessing one value for all (rev-vdW-DF2 was 4.0 decades off, too high in 8, and misses). About half of those references are our estimates from the dose that saturates a face, whereas the calculation is for its best site. The 12 chances that H₂ or CH₄ reacts at a collision with a metal were 1.6 decades off, too high in 12, which passes (rev-vdW-DF2 was 1.0 decades off, too high in 10, and passes). The 43 full layers' densities were 27% off, which misses. On metals the outcome was right for 42 of 43 molecules that react on heating, and 18 of 27 that leave whole, which misses. Another 5 of its slowest cases hadn't ended. No rate was checked for a precursor of Mo, Ru or Hf, on a native oxide, or for any precursor on a layer. The SiO₂ slab isn't in its lowest form. The values here count from the slab as it was prepared, unless they say otherwise.", "definitions": "Energies are electronic ones, in eV, with no zero-point term. A binding energy, a top and a reaction energy count from the surface and the molecule apart, and are negative where they lie lower. A reaction's top is its highest saddle, or what stands in for one, and its products may lie higher still. Its barrier is that top above the whole molecule's bound state, as it's given. No barrier was searched between that state and the gas or a path's start, so the desorption barrier is taken as the binding's size. A reaction's values are those of the site where its path was followed, and its product may lie lower at another. A table of the fastest reaction's rates takes each method's own fastest at each temperature. But on a layer each reaction's way in from the gas was followed too, and gives the top where it's the harder step. A layer's loss counts from the intact layer, with any co-reactant apart. It's that of one of the better-held molecules, so a weaker one may go sooner, and the last ones later. A method that has no value for it is given r²SCAN+rVV10's in the fates. Those and the uptakes are a freshly dosed layer's, before any co-reactant. A star marks what is bound to the surface, and ·H a molecule or ligand that has taken up a hydrogen.", "rates": {"about": "Rates are by transition-state theory, from each named method's energies on r²SCAN+rVV10's structures, with a value for each temperature. The spread is the range of the methods' logarithms. rev-vdW-DF2 and optB88-vdW are close kin, so their agreement shows little. Gases are ideal, with their translation, rigid rotation, symmetry number and spin. Calculated vibrations are r²SCAN+rVV10's harmonic ones, of the whole molecule and of the surface's light atoms that it engages. A small imaginary one counts as real, and any under 50 cm⁻¹ is raised to that. Vibrations from the clean face are r²SCAN+rVV10's harmonic ones for the same sort of state without the inhibitor, so they leave out any entropy that crowding takes. Estimated vibrations come from a rule of ours, which turns a gas's rigid motions into soft vibrations and is fitted to calculated ones, so their prefactors are only typical ones. On 919 calculated states, most of them outside that fit, it misses the free energy's thermal part by 12% on average (about 13-fold in a rate at 280 °C), and by far more with bulky ligands, so it's shifted to match a like calculated state where there is one. Every site is taken to cover 0.2 nm², to match the calculated one, to ignore its neighbours and to trap each molecule that strikes it while it's empty. Desorption follows from that by detailed balance. “At once” marks a constant over kT/h, about 10¹³ s⁻¹, where this theory fails and no spread is given. A reaction's rate is how fast an unreacted site is converted for good, if that were its only reaction. A product can fall back until its by-product leaves, or until a further step uses it up, which is assumed to take a second. Only the time that a site spends unreacted is counted, so a rate can exceed that step's. A layer's group that leaves as a molecule counts as lost only once it's in the gas. An H atom that splits off an arriving molecule on a metal is assumed not to return. The rate includes the wait for a molecule, so it can't exceed the collisions, and methods that all reach that limit may still differ on the barrier. Tunnelling, other conformers and a weakly bound molecule's free gliding are left out, so the spread isn't the whole error. These are single steps on an ideal face, and not rates of growth.", "celsius": [150, 250, 350], "pressures_Pa": {"precursor": 10, "inhibitor": 100, "co-reactant": 100}}, "surfaces": {"Cu(111)": {"is": "bare Cu(111)", "work_function_eV": {"r²SCAN+rVV10": 4.93}}, "SiO₂": {"is": "amorphous SiO₂ with 4.1 OH per nm²", "note": "This is one patch of 1.5 nm² of one glass, whose sites differ from each other and from other patches'. It has strained small rings, and hollows about 5 Å deep.", "slab's_band_edges_from_the_vacuum_eV": {"r²SCAN+rVV10": {"highest_filled": -8.15, "lowest_empty": -1.93}, "HSE06-D3(BJ)": {"highest_filled": -9.09, "lowest_empty": -1.75}}}}, "precursor_on_the_clean_surfaces": {"Cu(111)": {"cell": "0.88 nm², 64 atoms before the gas, 4×4 k-points and 510 eV", "whole_molecule": {"held_by": "4 bonds between its Hf and the face's Cu and 3 bonds between its Cl and the face's Cu", "shortest_distances_Å": {"its Hf to the face's Cu": 2.51, "its Cl to the face's Cu": 2.43}, "its_most_stretched_bond": "Hf–Cl, by 8%", "bader_charge_of_the_bound_molecule_e": -0.3, "binding_energy_eV": {"r²SCAN+rVV10": -1.24, "rev-vdW-DF2": -0.72, "optB88-vdW": -0.78, "spread": "0.52 eV (42%)"}, "vibrations": "calculated", "desorption": {"log10_prefactor_per_second_at_250_C": 16.5, "log10_rate_constant_per_second": {"r²SCAN+rVV10": [3.0, 5.6, 7.4], "rev-vdW-DF2": [9.2, 10.6, 11.6], "optB88-vdW": [8.5, 10.1, 11.1], "spread": [6.2, 5.0, 4.2]}}}, "fastest_reaction_by_r²SCAN+rVV10_at_250_C": {"equation": "HfCl₄ → HfCl₃* + Cl*", "doubts": ["Some of these results are doubtful; see the notes after them."], "sort": "scission of its Hf–Cl bond", "lengths_at_its_top_Å": {"Hf–Cl, parting": 2.95}, "bader_charge_of_the_gas's_atoms_at_its_end_e": -0.21, "reaction_energy_eV": {"r²SCAN+rVV10": -1.19, "rev-vdW-DF2": -0.71, "optB88-vdW": -0.77, "spread": "0.48 eV (40%)"}, "vibrations": "calculated", "log10_prefactor_per_second_at_250_C": 12.8, "notes_on_the_results": {"doubts": ["By r²SCAN+rVV10 at 250 °C its product mostly falls back, so its rate rests on the assumed further step, and would be higher if that is quicker, as when its parts move apart on the metal or one of them desorbs."]}}}, "SiO₂": {"cell": "1.45 nm², 101 atoms before the gas, 1×1 k-points and 540 eV", "whole_molecule": {"held_by": "2 bonds between its Hf and the face's O and 2 hydrogen bonds between its Cl and the face's H", "shortest_distances_Å": {"its Hf to the face's O": 2.32, "its Cl to the face's H": 2.36}, "its_most_stretched_bond": "Hf–Cl, by 6%", "bader_charge_of_the_bound_molecule_e": -0.04, "binding_energy_eV": {"r²SCAN+rVV10": -1.32, "rev-vdW-DF2": -1.03, "optB88-vdW": -1.28, "HSE06-D3(BJ)": -1.36, "ωB97M-V": -1.44, "spread": "0.41 eV (31%)"}, "vibrations": "calculated", "desorption": {"log10_prefactor_per_second_at_250_C": 17.4, "log10_rate_constant_per_second": {"r²SCAN+rVV10": [3.0, 5.7, 7.6], "rev-vdW-DF2": [6.4, 8.5, 9.9], "optB88-vdW": [3.5, 6.2, 8.0], "HSE06-D3(BJ)": [2.5, 5.4, 7.3], "ωB97M-V": [1.6, 4.6, 6.7], "spread": [4.8, 3.9, 3.2]}}}, "fastest_reaction_by_r²SCAN+rVV10_at_250_C": {"equation": "O–H* + HfCl₄ → O–HfCl₃* + HCl", "sort": "exchange of its Cl with the face's O–H", "lengths_at_its_top_Å": {"O–H, parting": 1.39, "H–Cl, forming": 1.43, "Hf–O, forming": 2.1}, "reaction_energy_with_the_by_product_in_the_gas_eV": {"r²SCAN+rVV10": -0.56, "rev-vdW-DF2": -0.43, "optB88-vdW": -0.59, "HSE06-D3(BJ)": -0.66, "ωB97M-V": -0.67, "spread": "0.24 eV (43%)"}, "desorption_barrier_of_the_by_product_eV": {"r²SCAN+rVV10": 0.5, "rev-vdW-DF2": 0.4, "optB88-vdW": 0.49, "HSE06-D3(BJ)": 0.43, "ωB97M-V": 0.49, "spread": "0.10 eV (20%)"}, "vibrations": "calculated", "log10_prefactor_per_second_at_250_C": 12.5}}}, "inhibitor_on_the_clean_surfaces": {"Cu(111)": {"cell": "0.88 nm², 64 atoms before the gas, 4×4 k-points and 540 eV", "whole_molecule": {"held_by": "1 bond between its O and the face's Cu", "shortest_distances_Å": {"its O to the face's Cu": 2.07}, "bader_charge_of_the_bound_molecule_e": -0.05, "binding_energy_eV": {"r²SCAN+rVV10": -0.82, "rev-vdW-DF2": -0.58, "optB88-vdW": -0.69, "spread": "0.24 eV (29%)"}, "vibrations": "calculated", "desorption": {"log10_prefactor_per_second_at_250_C": 16.8, "log10_rate_constant_per_second": {"r²SCAN+rVV10": [7.9, 9.7, 10.8], "rev-vdW-DF2": [10.8, 11.9, 12.7], "optB88-vdW": [9.5, 10.9, 11.9], "spread": [2.9, 2.2, 1.9]}}}, "fastest_reaction_by_r²SCAN+rVV10_at_250_C": {"equation": "nPrCOOH → C₄H₇O₂* + H*, by O–H scission", "doubts": ["Some of these results are doubtful; see the notes after them."], "sort": "scission of its O–H bond", "lengths_at_its_top_Å": {"O–H, parting": 1.47}, "bader_charge_of_the_gas's_atoms_at_its_end_e": -0.96, "reaction_energy_eV": {"r²SCAN+rVV10": -1.3, "rev-vdW-DF2": -0.83, "optB88-vdW": -0.94, "spread": "0.47 eV (36%)"}, "vibrations": "calculated", "log10_prefactor_per_second_at_250_C": 12.8, "notes_on_the_results": {"doubts": ["By r²SCAN+rVV10 at 250 °C its H could return within a second, so its rate holds only if that H is carried off.", "Its reaction energy is that of a lower form of the product, to which no way was calculated."]}}, "other_reactions": [{"equation": "nPrCOOH → C₄H₇O₂* + H*, by C–H scission", "doubts": ["Some of these results are doubtful; see the notes after them."], "r²SCAN+rVV10": {"reaction_energy_eV": -0.32}, "notes_on_the_results": {"doubts": ["Its reaction energy is that of a lower form of the product, to which no way was calculated."]}}]}, "SiO₂": {"cell": "1.45 nm², 101 atoms before the gas, 1×1 k-points and 540 eV", "whole_molecule": {"held_by": "2 hydrogen bonds between its O and the face's H and 1 hydrogen bond between its H and the face's O", "shortest_distances_Å": {"its O to the face's H": 1.76, "its H to the face's O": 1.81}, "bader_charge_of_the_bound_molecule_e": 0.03, "binding_energy_eV": {"r²SCAN+rVV10": -1.33, "rev-vdW-DF2": -1.25, "optB88-vdW": -1.48, "HSE06-D3(BJ)": -1.36, "ωB97M-V": -1.31, "spread": "0.23 eV (17%)"}, "vibrations": "calculated", "desorption": {"log10_prefactor_per_second_at_250_C": 18.6, "log10_rate_constant_per_second": {"r²SCAN+rVV10": [3.9, 6.7, 8.6], "rev-vdW-DF2": [4.9, 7.5, 9.3], "optB88-vdW": [2.1, 5.2, 7.4], "HSE06-D3(BJ)": [3.5, 6.4, 8.4], "ωB97M-V": [4.1, 6.9, 8.8], "spread": [2.8, 2.3, 1.9]}}}, "fastest_reaction_by_r²SCAN+rVV10_at_250_C": {"equation": "OH* + nPrCOOH → C₄H₇O₂* + H₂O", "sort": "condensation of its O–H with the face's O–H group", "lengths_at_its_top_Å": {"O–H, parting": 1.15, "Si–O, parting": 1.78, "H–O, forming": 1.24, "Si–O, forming": 1.83}, "reaction_energy_with_the_by_product_in_the_gas_eV": {"r²SCAN+rVV10": -0.08, "rev-vdW-DF2": -0.03, "optB88-vdW": -0.2, "HSE06-D3(BJ)": -0.11, "ωB97M-V": -0.15, "spread": "0.17 eV"}, "the_same_with_the_product_settled_to_a_lower_form_which_the_rates_do_not_use_eV": {"r²SCAN+rVV10": -0.32, "rev-vdW-DF2": -0.32, "optB88-vdW": -0.47, "HSE06-D3(BJ)": -0.39, "ωB97M-V": -0.36, "spread": "0.15 eV (47%)"}, "desorption_barrier_of_the_by_product_eV": {"r²SCAN+rVV10": 0.62, "rev-vdW-DF2": 0.61, "optB88-vdW": 0.65, "HSE06-D3(BJ)": 0.62, "ωB97M-V": 0.54, "spread": "0.11 eV (18%)"}, "vibrations": "calculated", "log10_prefactor_per_second_at_250_C": 12.6}, "other_reactions": [{"equation": "nPrCOOH → C₄H₇O₂* + H*, by O–H scission, opening one of the face's Si–O bonds", "r²SCAN+rVV10": {"reaction_energy_eV": -0.87}, "notes_on_the_results": {"doubts": ["At 250 °C its product mostly falls back."]}}]}}, "inhibitor_layers": {"Cu(111)": {"form": "a layer of C₄H₇O₂ from nPrCOOH, held by O–Cu bonds (nPrCOOH → C₄H₇O₂* + ½ H₂)", "molecules_in_the_cell": 9, "molecules_per_nm2": 6.1, "height_Å": 6.7, "bonds_to_the_face": {"O–Cu": {"for_each_molecule": 2.4, "mean_Å": 2.04}}, "share_of_the_face_hidden_from_above": 1.0, "widest_opening_from_above_Å": 0.2, "widest_opening_with_one_missing_Å": 2.0, "energy_of_adding_the_first_eV": {"r²SCAN+rVV10": -0.94, "rev-vdW-DF2": -0.63, "optB88-vdW": -0.78, "spread": "0.31 eV (33%)"}, "loss_by_heat": {"equation": "C₄H₇O₂* → C₄H₇O* + O*", "doubts": ["An acid's layer on a metal may also decompose by C–H scission, which wasn't searched, and so may go far sooner than this.", "Some of these results are doubtful; see the notes after them."], "reaction_energy_eV": {"r²SCAN+rVV10": 1.77, "rev-vdW-DF2": 1.84, "optB88-vdW": 1.86, "spread": "0.09 eV (5%)"}, "vibrations": "calculated and estimated", "notes_on_the_results": {"doubts": ["By r²SCAN+rVV10 at 250 °C its product mostly falls back, so its rate of crossing is an upper limit on its decomposing by this path.", "In C₄H₇O₂* → C₄H₇O* + O* nothing was followed to the gas. Its products lie where the path ended, which may be far above their lowest places. So the molecule may decompose nearly as fast as it crosses that top."]}}, "loss_by_H₂O": {"equation": "C₄H₇O₂* + H₂O → nPrCOOH + OH*", "doubts": ["Some of these results are doubtful; see the notes after them."], "reaction_energy_with_the_by_product_in_the_gas_eV": {"r²SCAN+rVV10": 0.94, "rev-vdW-DF2": 0.73, "optB88-vdW": 0.97, "spread": "0.24 eV (26%)"}, "the_same_with_the_product_settled_to_a_lower_form_which_the_rates_do_not_use_eV": {"r²SCAN+rVV10": 0.47, "rev-vdW-DF2": 0.22, "optB88-vdW": 0.45, "spread": "0.25 eV (53%)"}, "vibrations": "calculated", "log10_rate_per_molecule_per_second": {"r²SCAN+rVV10": [-3.3, -2.0, -1.4], "rev-vdW-DF2": [-3.6, -2.5, -1.8], "optB88-vdW": [-3.6, -2.4, -1.6], "spread": [0.3, 0.5, 0.4]}, "notes_on_the_results": {"doubts": ["A stretch of its way has no located saddle, and a higher one may lie there.", "A path with a saddle 0.20 eV lower was passed over, for its poorer product or its other stages.", "This is of H₂O's binding. The face has rearranged under the bound molecule, in that 1 of its Cu–O bonds parted. The binding includes that, and no barrier to it was searched for."]}}}, "SiO₂": {"form": "a layer of C₄H₇O₂ from nPrCOOH, held by O–Si bonds, in place of some of the face's OH (nPrCOOH + OH* → C₄H₇O₂* + H₂O)", "molecules_in_the_cell": 5, "molecules_per_nm2": 3.4, "height_Å": 3.8, "bonds_to_the_face": {"O–Si": {"for_each_molecule": 1.0, "mean_Å": 1.64}}, "hydrogen_bonds": {"the face's O–H to its O": {"for_each_molecule": 0.2, "mean_Å": 1.76}}, "share_of_the_face_hidden_from_above": 0.82, "widest_opening_from_above_Å": 2.8, "widest_opening_with_one_missing_Å": 3.6, "face's_protons_left_in_the_cell": {"O–H": 1}, "energy_of_adding_the_first_eV": {"r²SCAN+rVV10": -0.29, "rev-vdW-DF2": -0.31, "optB88-vdW": -0.46, "HSE06-D3(BJ)": -0.38, "ωB97M-V": -0.34, "spread": "0.17 eV (59%)"}, "loss_by_heat": {"equation": "C₄H₇O₂* + H* → C₃H₈ + CO₂*", "doubts": ["The step C₄H₇O₂* + H* → nPrCOOH uses up a cell's 1 remaining acidic H, so by itself it can take at most 1 of its 5 molecules, and only thins the layer.", "The step C₄H₇O₂* + H* → C₃H₈ + CO₂* uses up a cell's 1 remaining acidic H, so by itself it can take at most 1 of its 5 molecules, and only thins the layer.", "Some of these results are doubtful; see the notes after them."], "reaction_energy_with_the_by_product_in_the_gas_eV": {"r²SCAN+rVV10": 1.91, "rev-vdW-DF2": 1.82, "optB88-vdW": 1.98, "HSE06-D3(BJ)": 1.92, "ωB97M-V": 1.94, "spread": "0.16 eV (8%)"}, "vibrations": "estimated", "notes_on_the_results": {"doubts": ["A stretch of its way has no located saddle, and a higher one may lie there.", "The layer is crowded, in that its weakest molecule gains 0.3 eV less than a lone one in r²SCAN+rVV10. Any one molecule's loss can relieve that, so a fast loss may only thin the layer."]}}, "loss_by_H₂O": {"equation": "C₄H₇O₂* + H₂O → nPrCOOH + OH*", "doubts": ["Some of these results are doubtful; see the notes after them."], "reaction_energy_with_the_by_product_in_the_gas_eV": {"r²SCAN+rVV10": 0.35, "rev-vdW-DF2": 0.31, "optB88-vdW": 0.56, "HSE06-D3(BJ)": 0.37, "ωB97M-V": 0.47, "spread": "0.25 eV (71%)"}, "the_same_with_the_product_settled_to_a_lower_form_which_the_rates_do_not_use_eV": {"r²SCAN+rVV10": 0.15, "rev-vdW-DF2": 0.13, "optB88-vdW": 0.38, "HSE06-D3(BJ)": 0.17, "ωB97M-V": 0.25, "spread": "0.25 eV (167%)"}, "vibrations": "calculated", "log10_rate_per_molecule_per_second": {"r²SCAN+rVV10": [-3.8, -2.8, -2.1], "rev-vdW-DF2": [-4.3, -3.2, -2.5], "optB88-vdW": [-3.9, -2.9, -2.2], "HSE06-D3(BJ)": [-5.5, -4.2, -3.3], "ωB97M-V": [-4.6, -3.5, -2.7], "spread": [1.7, 1.4, 1.2]}, "notes_on_the_results": {"doubts": ["A stretch of its way has no located saddle, and a higher one may lie there.", "The layer is crowded, in that its weakest molecule gains 0.3 eV less than a lone one in r²SCAN+rVV10. Any one molecule's loss can relieve that, so a fast loss may only thin the layer."]}}}}, "precursor_on_a_full_layer": {"Cu(111)": {"not_searched": ["The products of scission of its Hf–Cl bond didn't keep their bonds as DFT relaxed them."], "whole_molecule": {"held_by": "no bond or hydrogen bond, going by distances", "shortest_distances_Å": {"its Hf to an inhibitor's H": 3.23}, "height_of_its_Hf_above_the_undisturbed_layer's_highest_heavy_atom_Å": 3.1, "bader_charge_of_the_bound_molecule_e": 0.01, "binding_energy_eV": {"r²SCAN+rVV10": -0.36, "rev-vdW-DF2": -0.33, "optB88-vdW": -0.5, "spread": "0.17 eV (47%)"}, "vibrations": "estimated", "desorption": {"log10_rate_constant_per_second": {"r²SCAN+rVV10": ["at once", "at once", "at once"], "rev-vdW-DF2": ["at once", "at once", "at once"], "optB88-vdW": [11.8, 12.7, "at once"]}}}}, "SiO₂": {"cell": "1.45 nm², with 156 atoms in the slab and its layer, 1×1 k-points and a cutoff of 540 eV", "whole_molecule": {"held_by": "bonding of its Hf to an inhibitor's O", "shortest_distances_Å": {"its Hf to an inhibitor's O": 2.19}, "height_of_its_Hf_above_the_undisturbed_layer's_highest_heavy_atom_Å": -1.6, "bader_charge_of_the_bound_molecule_e": -0.08, "binding_energy_eV": {"r²SCAN+rVV10": -1.65, "rev-vdW-DF2": -1.37, "optB88-vdW": -1.67, "HSE06-D3(BJ)": -1.65, "ωB97M-V": -1.79, "spread": "0.42 eV (25%)"}, "vibrations": "estimated", "desorption": {"log10_prefactor_per_second_at_250_C": 18.0, "log10_rate_constant_per_second": {"r²SCAN+rVV10": [-1.8, 2.0, 4.6], "rev-vdW-DF2": [1.6, 4.8, 6.9], "optB88-vdW": [-1.9, 1.9, 4.5], "HSE06-D3(BJ)": [-1.7, 2.1, 4.6], "ωB97M-V": [-3.4, 0.7, 3.5], "spread": [5.0, 4.1, 3.4]}}}}}, "precursor_on_a_layer_with_one_molecule_missing": {"Cu(111)": {"doubts": ["Some of these results are doubtful; see the notes after them."], "whole_molecule": {"held_by": "no bond or hydrogen bond, going by distances", "shortest_distances_Å": {"its Hf to an inhibitor's H": 2.93}, "height_of_its_Hf_above_the_undisturbed_layer's_highest_heavy_atom_Å": 2.7, "bader_charge_of_the_bound_molecule_e": 0.0, "binding_energy_eV": {"r²SCAN+rVV10": -0.35, "rev-vdW-DF2": -0.29, "optB88-vdW": -0.46, "spread": "0.17 eV (49%)"}, "vibrations": "estimated", "desorption": {"log10_rate_constant_per_second": {"r²SCAN+rVV10": ["at once", "at once", "at once"], "rev-vdW-DF2": ["at once", "at once", "at once"], "optB88-vdW": [12.3, "at once", "at once"]}}}, "notes_on_the_results": {"doubts": ["The whole precursor also has a lower state between the inhibitors. In r²SCAN+rVV10 it lies at -1.76 eV from the gas, and a held structure on that way in at +0.31. The rates don't wait in it, and so may be too high where it's cool."]}}, "SiO₂": {"cell": "1.45 nm², with 145 atoms in the slab and its layer, 1×1 k-points and a cutoff of 540 eV", "whole_molecule": {"held_by": "bonding of its Hf to an inhibitor's O and hydrogen bonding of its Cl to the face's H", "shortest_distances_Å": {"its Cl to the face's H": 2.31, "its Hf to an inhibitor's O": 2.2}, "height_of_its_Hf_above_the_undisturbed_layer's_highest_heavy_atom_Å": -1.6, "bader_charge_of_the_bound_molecule_e": -0.06, "binding_energy_eV": {"r²SCAN+rVV10": -1.84, "rev-vdW-DF2": -1.53, "optB88-vdW": -1.78, "HSE06-D3(BJ)": -1.74, "ωB97M-V": -1.98, "spread": "0.45 eV (24%)"}, "vibrations": "estimated", "desorption": {"log10_prefactor_per_second_at_250_C": 18.0, "log10_rate_constant_per_second": {"r²SCAN+rVV10": [-4.5, -0.2, 2.7], "rev-vdW-DF2": [-0.9, 2.7, 5.2], "optB88-vdW": [-3.8, 0.3, 3.2], "HSE06-D3(BJ)": [-3.4, 0.7, 3.5], "ωB97M-V": [-6.2, -1.6, 1.6], "spread": [5.3, 4.3, 3.6]}}}, "other_reactions": [{"equation": "[C₄H₇O₂]* + HfCl₄ → Cl* + [C₄H₇O₂]HfCl₃, where the inhibitor's group is in square brackets", "doubts": ["Its way in between the inhibitors wasn't followed all the way from the gas, and may have a higher point.", "Some of these results are doubtful; see the notes after them."], "r²SCAN+rVV10": {"reaction_energy_with_the_by_product_in_the_gas_eV": 0.27}, "notes_on_the_results": {"doubts": ["Its saddle wasn't followed down to the reactants and the products.", "The surface without what leaves was built afresh from the undisturbed layer, which gave a lower form than the search's own. No path to that form was searched.", "Other bonds changed too, or an inhibitor was pushed up, and the energies include that."]}}]}}, "comparison": {"about": "These are calculated steps on ideal slabs, and no forecast of whether or where a film grows, even where the methods agree. A rule that we built on such steps called 22 of 50 published cases of selective deposition rightly (44%), where always saying “no selectivity” gets 25. What follows comes from the same states as the rates above. The precursor's uptake is how often an empty site gains it for at least a second. Where the bound molecule stays that long, every collision is assumed to count, less any that a calculated saddle before that state turns back. Otherwise it's the collisions times the chance of its likeliest reaction that leaves its central atom there. It has a range where a product can fall back or carry that atom off, or where the whole molecule, if it ignored its neighbours, would fill most sites but leaves within a second, as the further step that uses that state up takes a second or no time. Where r²SCAN+rVV10 has a by-product leave within that second, its calculated exit is the further step, and gives no range. By our own criterion the inhibitor stays where a lone molecule takes the layer's form within 100 s at 100 Pa, and then can't return to the gas within a second. A form that loses an H to a metal, or an acidic one to a bare metallic nitride's N or a metal's adsorbed O (whose hop to the metal is assumed), stays instead unless it's over 0.2 eV uphill in free energy, with that H adsorbed or gone as H₂ at 0.1 Pa, and always where we lack the H's energy. The layer is then taken to be complete, unless heat removes one of its molecules, or takes one over the top of a scission on a metal (other than a β hydrogen's), within a second, which may only thin it, and the precursor then has no rate. Nor has it where a form that wouldn't last crosses such a top, or loses one of two fragments other than H, sooner than it returns to the gas. Otherwise, where no form stays the surface is taken to be clean, though a few molecules may still break there, and where only another form does, whose layer wasn't calculated, the precursor has no rate. A layer is full by our own cut-off on what a further molecule gains, and a missing molecule's site is as it was before the inhibitor came. Further bonds, cross-links and reactions of a molecule's leftover ligands are left out, and only a few sorts of loss were searched. A form that has given off a by-product is assumed not to return, though on a hydroxylated oxide it might, by taking a neighbouring OH's proton.", "the_inhibitor's_fate": {"Cu(111)": {"note": "These leave out a possible way of decomposing, which wasn't searched.", "r²SCAN+rVV10": ["stays", "stays", "stays but may not fill its layer"], "rev-vdW-DF2": ["stays but may not fill its layer", "stays but may not fill its layer", "stays but may not fill its layer"], "optB88-vdW": ["stays but may not fill its layer", "stays but may not fill its layer", "stays but may not fill its layer"]}, "SiO₂": {"r²SCAN+rVV10": ["stays", "stays unless it decomposes", "stays unless it decomposes"], "rev-vdW-DF2": ["stays unless it decomposes", "stays unless it decomposes", "stays unless it decomposes"], "optB88-vdW": ["stays", "stays unless it decomposes", "stays unless it decomposes"], "HSE06-D3(BJ)": ["stays", "stays unless it decomposes", "stays unless it decomposes"], "ωB97M-V": ["stays", "stays unless it decomposes", "stays unless it decomposes"]}}, "log10_of_the_precursor's_uptake_on_Cu(111)_over_that_on_SiO₂": {"without the inhibitor": {"r²SCAN+rVV10": ["-3.0 to 0.0", "-5.5 to 0.0", "-7.1 to 0.0"], "rev-vdW-DF2": ["-8.7 to 0.1", "-9.8 to 0.4", "-10.1 to 0.9"], "optB88-vdW": ["-8.1 to 0.0", "-9.6 to 0.0", "-10.5 to 0.0"], "spread": [5.7, 4.3, 3.4]}}, "at_250_C": {"the inhibitor": "By r²SCAN+rVV10, on Cu(111) the inhibitor stays, and on SiO₂ it stays unless it decomposes. On Cu(111) the layer's form lasts only if the H that it loses is carried off. On Cu(111) H₂O removes a better-held molecule of the layer in very roughly 10^2 s (C₄H₇O₂* + H₂O → nPrCOOH + OH*, +0.9 eV). What that leaves can differ from the calculated gap. On Cu(111) the layer may decompose far sooner than calculated, by a scission that wasn't searched. On SiO₂ H₂O removes a better-held molecule of the layer in very roughly 10^3 s (C₄H₇O₂* + H₂O → nPrCOOH + OH*, +0.4 eV). What that leaves can differ from the calculated gap. On SiO₂ no path was found for a loss by heat (C₄H₇O₂* + H* → nPrCOOH), but its energy is only +1.6 eV, so heat may thin the layer.", "without the inhibitor": "By r²SCAN+rVV10, on Cu(111) the precursor is taken up by reacting (HfCl₄ → HfCl₃* + Cl*), at about 10^-1 s⁻¹, or at about 10^4 s⁻¹ if that product, which can fall back, is used up at once. On SiO₂ the precursor is taken up by reacting (O–H* + HfCl₄ → O–HfCl₃* + HCl), at about 10^4 s⁻¹. Its calculated uptake is left undecided between the two by all 3 methods."}}, "run_times": {"about": "Measured hours of all the calculations that this pair draws on, most of which other records share. A card is a GPU.", "programs": ["dft", "dft", "PET-MAD-S 1.6.0", "dft-python", "simple-dftd3 1.7"], "r²SCAN+rVV10": {"core_hours": 1650.74}, "rev-vdW-DF2": {"core_hours": 288.5}, "optB88-vdW": {"core_hours": 394.2}, "HSE06-D3(BJ)": {"core_hours": 53.42, "card_hours": 0.04}, "ωB97M-V": {"core_hours": 247.1, "card_hours": 0.09}, "searches, and other runs": {"core_hours": 1274.02, "card_hours": 0.29}}}